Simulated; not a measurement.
{"formula": "La5Cu4AuAl15", "space_group": "I4mm", "property": "relaxed structure and formation energy", "method": {"name": "r²SCAN", "program": "dft", "known_error": "On alloys and other crystals with few anions or none in our tests, it missed measured formation enthalpies by 0.05 eV per atom and volumes by 1.5% on average. Its competing phases and elements may have used any of our builds. Put on one zero, their energies agreed within 0.13 meV per atom in nine of ten, but about one magnetic run in fifty ended in another state."}, "notes": ["A learned potential took the relaxation's first steps, and DFT finished it. No distortion of lower symmetry was looked for, except any that an order of spins or orbitals brings, so the crystal may be unstable against one.", "The values with spin–orbit coupling rest on a further run, with no atom moved. All the others leave it out.", "The hull is built from a list of measured and predicted phases of these elements, in the same method. Most of those were relaxed by a learned potential and then loosely by DFT, which in a few left the potential's cell as it was.", "In our tests the cohesive energies of 22 transition metals missed by 0.4 eV per atom on average, and a compound carries its elements' errors in proportion.", "The states at the Fermi level are averaged over about 0.1 eV.", "A label such as La1 counts that element's sites, in the structure's order.", "The formation energy is relative to double hcp La, fcc Cu, fcc Au and fcc Al.", "Our list of phases has no other structure of this formula, so none was compared.", "The relaxed crystal is itself among the listed phases, one from the Materials Project."], "values": {"formation_energy_eV_per_atom": -0.553, "energy_above_hull_meV_per_atom": 2, "cohesive_energy_eV_per_atom": 4.25, "band_gap_eV": 0.0, "states_at_fermi_level_per_eV_per_atom": 0.26, "unenhanced_sommerfeld_coefficient_mJ_per_K2_per_mol_of_atoms": 0.62, "density_g_per_cm3": 5.19, "volume_Å3_per_atom": 19.85, "magnetic_order": "none", "formation_energy_with_spin_orbit_eV_per_atom": -0.558, "band_gap_with_spin_orbit_eV": 0.0, "states_at_fermi_level_with_spin_orbit_per_eV_per_atom": 0.26, "dimensions_of_bonding": 3, "is_polar": true, "nearest_neighbours_Å": {"Cu–Al": 2.43, "Au–Al": 2.52, "La–Al": 3.2}, "neighbours": {"La1": "12 Al (4 at 3.21, 4 at 3.43 and 4 at 3.59 Å) and 4 Au at 3.39 Å", "La2, La3, La4 and La5": "12 Al at 3.20 to 3.43 Å and 4 Cu at 3.37 Å", "Cu1, Cu2, Cu3 and Cu4": "5 Al at 2.43 to 2.47 Å and 4 La at 3.37 Å", "Au": "5 Al (1 at 2.52 and 4 at 2.56 Å) and 4 La at 3.39 Å", "Al1, Al2, Al4 and Al5": "1 Cu at 2.43 Å, 4 Al at 2.72 Å and 4 La at 3.20 Å", "Al3": "1 Au at 2.52 Å, 4 Al at 2.71 Å and 4 La at 3.21 Å", "Al6": "2 Cu at 2.47 Å, 6 Al (2 at 2.71 and 4 at 3.05 Å) and 4 La at 3.43 Å [distorted cuboctahedron]", "Al7, Al8 and Al9": "2 Cu at 2.47 Å (121° apart), 6 Al at 2.72 to 3.05 Å and 4 La at 3.41 to 3.43 Å [distorted cuboctahedron]", "Al10": "2 Au at 2.56 Å, 6 Al (2 at 2.72 and 4 at 3.05 Å) and 4 La (2 at 3.40 and 2 at 3.59 Å) [distorted cuboctahedron]"}, "lowest_mixture_of_other_formulas": [{"formula": "LaCuAl3", "space_group": "I4mm", "share_of_atoms": 0.8, "formation_energy_eV_per_atom": -0.513, "structure_is_from": "the Materials Project"}, {"formula": "LaAuAl3", "space_group": "I4mm", "share_of_atoms": 0.2, "formation_energy_eV_per_atom": -0.721, "structure_is_from": "the Materials Project"}], "energy_above_that_mixture_meV_per_atom": 2}, "structure": {"cell": {"a": 4.307, "c": 53.507}, "sites": [["La", "2a", 0, 0, 0], ["La", "2a", 0, 0, 0.1988], ["La", "2a", 0, 0, 0.3971], ["La", "2a", 0, 0, 0.5996], ["La", "2a", 0, 0, 0.798], ["Cu", "2a", 0, 0, 0.0726], ["Cu", "2a", 0, 0, 0.2709], ["Cu", "2a", 0, 0, 0.6718], ["Cu", "2a", 0, 0, 0.87], ["Au", "2a", 0, 0, 0.472], ["Al", "2a", 0, 0, 0.118], ["Al", "2a", 0, 0, 0.3162], ["Al", "2a", 0, 0, 0.5191], ["Al", "2a", 0, 0, 0.7172], ["Al", "2a", 0, 0, 0.9154], ["Al", "4b", 0, 0.5, 0.0498], ["Al", "4b", 0, 0.5, 0.1491], ["Al", "4b", 0, 0.5, 0.2482], ["Al", "4b", 0, 0.5, 0.3473], ["Al", "4b", 0, 0.5, 0.4463]], "relaxed_in": "r²SCAN", "before_relaxation": {"source": "a calculated one from the Materials Project", "space_group": "I4mm", "cell": {"a": 4.331, "c": 53.71}, "sites": [["La", "2a", 0, 0, 0], ["La", "2a", 0, 0, 0.1989], ["La", "2a", 0, 0, 0.3987], ["La", "2a", 0, 0, 0.5991], ["La", "2a", 0, 0, 0.7989], ["Cu", "2a", 0, 0, 0.0727], ["Cu", "2a", 0, 0, 0.2725], ["Cu", "2a", 0, 0, 0.6726], ["Cu", "2a", 0, 0, 0.8723], ["Au", "2a", 0, 0, 0.4732], ["Al", "2a", 0, 0, 0.1182], ["Al", "2a", 0, 0, 0.3181], ["Al", "2a", 0, 0, 0.5198], ["Al", "2a", 0, 0, 0.7182], ["Al", "2a", 0, 0, 0.9174], ["Al", "4b", 0, 0.5, 0.0498], ["Al", "4b", 0, 0.5, 0.1493], ["Al", "4b", 0, 0.5, 0.2493], ["Al", "4b", 0, 0.5, 0.3492], ["Al", "4b", 0, 0.5, 0.4477]]}}, "notes_on_the_results": {"notes": ["No lower state came from starting with parallel spins."]}, "run_times": {"relaxation_and_ground_state": ["The learned potential PET-MAD, first guess at the structure, which DFT may not use (25 atoms): 14 s on 4 vCPUs (AMD EPYC).", "r²SCAN single point, 2 runs (25 atoms): 27 s (81 k-points, light settings) and 64 s (49 k-points, spin-polarised) on 4 vCPUs (AMD EPYC).", "r²SCAN single point, 3 runs (25 atoms): from 16 s (81 k-points, spin-polarised, light settings) to 23 s (225 k-points) on 16 vCPUs (AMD EPYC), summing to 55 s.", "r²SCAN relaxation, 2 runs (25 atoms): 21 s (81 k-points, 5 steps) and 33 s (225 k-points, 4 steps) on 16 vCPUs (AMD EPYC).", "r²SCAN single point with band energies (25 atoms, 81 k-points, bands at 71 k-points): 46 s on 16 vCPUs (Intel Xeon).", "r²SCAN single point with density of states (25 atoms, 49 k-points, 392-point k-mesh for the density of states): 23 s on 16 vCPUs (AMD EPYC).", "r²SCAN+SOC single point with density of states (25 atoms, 49 k-points, 392-point k-mesh for the density of states): 88 s on 16 vCPUs (AMD EPYC).", "Together these used 78 vCPU-minutes."]}}